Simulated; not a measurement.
{"property": "XPS core-level shifts at a defect", "host": "α-Al₂O₃", "formula": "Al2O3", "space_group": "R-3c", "defect": "Ge on a site of Al next to a vacancy of O", "symbol": "Ge_Al–v_O(+1)", "charge": 1, "series": ["Core-level shifts of Ge in α-Al₂O₃", "Core-level shifts of the host's atoms around a guest on a site of Al next to a vacancy of O in α-Al₂O₃"], "method": "Every value is calculated by DFT, and not measured, in the plane-wave PAW program VASP 6.6.1. The cell has 190 sites, on a lattice from r²SCAN in our DFT code, with one mean-value k-point, a cutoff of 410 eV, a finer grid for the density than usual and the PAW files Al_GW, Ge_d_GW and O. The start is the lowest state of this charge in an earlier search of many sites, shapes and spins, in r²SCAN and HSE06. Its relaxation is in the meta-GGA r²SCAN, as a closed shell. That state's bonds, charges and core levels are used to choose at most three atoms, within 5.5 Å of the defect. On that structure, r²SCAN, the screened hybrid HSE06 and the GGA PBEsol give each one's binding energy as the difference of two total energies (ΔSCF), without and with a whole core hole. Its electron leaves the cell, the valence electrons relax, and the atoms and the other core electrons are held. The hole has no spin, and there is no spin–orbit coupling. Such an energy holds a constant of the PAW file, so only its shift is given, from a reference in the same supercell. Our own code aligns each cell with the perfect one by its far atoms' core levels, and takes out the potential of a charged defect's images, as Kumagai and Oba's point charges (Phys. Rev. B 89, 195205) in the crystal's calculated static permittivity. Bader charges are from critic2, with the smooth valence density summed in the whole density's basins, so they can differ from all-electron ones. The warm-ups start from neutral atoms' density, which in a charged cell draws a harmless warning from VASP's mixer (BRMIX).", "definitions": "A positive shift is to a higher binding energy. It's that between two peaks of one sample, with one Fermi level, in the limit of few defects. A defect that moves the Fermi level also moves all the peaks together, which isn't counted. A charged defect's own potential is counted, with no screening by free carriers or by a nearby defect of the other sign. The initial-state part is from the Kohn–Sham core level in the ground state, and the screening part is the rest, which is negative where the electrons screen the hole better than at the reference. The final state is the one that an SCF with a closed shell reached, and there are no satellites, widths or intensities. Few atoms lie beside a dilute defect, so a shift doesn't show that its peak could be seen. A small v is a vacancy.", "lab_check": "This method missed its lab check, whose mark was a mean miss of 25%. On 36 shifts of a host's atom with one or two known bonds changed, r²SCAN's mean miss was 0.63 eV, or 56% of the measured shifts' mean size (59% in HSE06 and 52% in PBEsol). Of the 34 that were measured at 0.3 eV or more, it gave 33 the right sign and 1 almost no shift, but it gave the smaller shift of Si–H in silicon the wrong sign. All are lines of O, C, Si, Ge or As, so no metal's line was checked, and none was measured at a lone defect in a bulk crystal. They are of the same bond at a surface, at an interface or in a film, where its strain, screening and charge differ. Our shift was too large in 13 of the 14 where our defect was charged (mostly O–H), and too small in 15 of the 22 where it was neutral. On 6 shifts between two forms of a guest, mostly in heavily doped or implanted samples, r²SCAN's mean miss was 2.55 eV (89%), with every sign right. Most of that miss is from two shifts in SiO₂ between forms of opposite charge, which it made about 2.5 times too large.", "known_error": "In our tests in r²SCAN, a cell about twice as large moved 35 shifts at 16 charged defects by a mean 0.02 eV (1.5% of their mean size) and at most 0.08, and 12 shifts at 6 neutral ones by a mean 0.04 eV (6%) and at most 0.15, at a deep defect in silicon. A cutoff of 600 eV with harder PAW files for the light elements moved 20 shifts by a mean 0.01 eV (0.7%). Like atoms' core levels in the perfect cells differ by up to 0.04 eV, and mostly by under 0.01, so a shift of under 0.1 eV means little. Searching 61 defects again, with three times the random moves, found a lower state at 7 of their 183 stable charges (4%).", "notes": ["In our tests on a few gas molecules, the frozen core of this PAW file for Al put two Al 2p shifts a mean 0.15 eV (12%) off all-electron ΔSCF's in PySCF."], "lines": [{"line": "Ge 2p", "atom": "Ge1", "which": "the defect's own Ge", "neighbours_in_r²SCAN": "5 O at 1.91 to 2.43 Å", "Bader_charge_in_r²SCAN_e": 1.25, "against": "the line of Ge_Al(+1) in the same crystal", "shift_eV": {"r²SCAN": -0.97, "HSE06": -0.93, "PBEsol": -0.9}, "agreement_between_methods": "The three methods agree on the sign. They span 0.07 eV, or 7% of their mean size.", "parts_in_r²SCAN_eV": {"initial_state": -0.56, "screening": -0.41}, "alignment_and_images_included_in_r²SCAN_eV": -0.04, "reference_sites_in_r²SCAN": [{"neighbours": "6 O at 1.85 to 1.96 Å", "Bader_charge_e": 2.52}]}, {"line": "O 1s", "atom": "O2", "which": "the O whose bonds the defect changes most, or one of several such, which is on or near a site of its own, 1.9 Å from the nearest part of the defect", "neighbours_in_r²SCAN": "3 Al at 1.87 to 1.98 Å and 1 Ge at 1.91 Å", "Bader_charge_in_r²SCAN_e": -1.54, "against": "the line of O in the perfect crystal", "shift_eV": {"r²SCAN": 0.41, "HSE06": 0.43, "PBEsol": 0.39}, "agreement_between_methods": "The three methods agree on the sign. They span 0.04 eV, or 10% of their mean size.", "parts_in_r²SCAN_eV": {"initial_state": 0.89, "screening": -0.48}, "alignment_and_images_included_in_r²SCAN_eV": 0.29, "reference_sites_in_r²SCAN": [{"neighbours": "4 Al at 1.86 to 1.97 Å", "Bader_charge_e": -1.68}]}, {"line": "Al 2p", "atom": "Al4", "which": "the Al whose bonds the defect changes most, or one of several such, which is on or near a site of its own, 2.0 Å from the nearest part of the defect", "neighbours_in_r²SCAN": "5 O at 1.83 to 1.93 Å", "Bader_charge_in_r²SCAN_e": 2.48, "against": "the line of Al in the perfect crystal", "shift_eV": {"r²SCAN": 0.49, "HSE06": 0.54, "PBEsol": 0.49}, "agreement_between_methods": "The three methods agree on the sign. They span 0.05 eV, or 10% of their mean size.", "parts_in_r²SCAN_eV": {"initial_state": 0.75, "screening": -0.26}, "alignment_and_images_included_in_r²SCAN_eV": 0.29, "reference_sites_in_r²SCAN": [{"neighbours": "6 O at 1.86 to 1.97 Å", "Bader_charge_e": 2.52}]}], "structure_in_r²SCAN": {"shape": "One Ge lies 0.43 Å from a 6-fold site of Al, with 5 O at 1.91 to 2.43 Å. A 4-fold site of O is empty, 1.45 Å from the Ge.", "largest_force_eV_per_Å": 0.02, "triplet_above_the_closed_shell_at_this_structure_and_k_point_eV": 4.15, "nearest_and_most_shifted_atoms": {"columns": "atom, x, y and z (Å from the defect's middle), Bader charge (e), and initial-state shift (eV; Al 2p, Ge 2p and O 1s) from its own site in the perfect crystal, or for one of the defect's own atoms from its reference", "rows": ["Ge1 -0.665 -0.066 0.279 +1.25 -0.56", "O2 -1.730 -1.552 -0.280 -1.54 +0.89", "O3 -1.884 1.323 -0.276 -1.54 +0.85", "Al4 1.435 -1.538 -1.210 +2.48 +0.75", "O5 -0.245 -1.330 1.885 -1.59 +0.56", "Al6 1.438 1.413 -1.676 +2.50 +0.66", "Al7 1.442 1.427 1.142 +2.50 +0.57", "O8 -0.207 1.243 1.915 -1.60 +0.52", "O9 -2.448 -0.048 1.926 -1.63 -0.16", "O10 2.772 1.295 -0.283 -1.70 +0.82", "O11 0.670 2.541 -0.272 -1.69 +0.75", "O12 2.086 -0.156 -2.396 -1.69 +0.77", "O13 2.278 -0.042 1.852 -1.68 +0.52", "O14 -0.237 1.411 -2.412 -1.68 +0.59", "O15 -0.061 -1.427 -2.427 -1.69 +0.62", "O16 3.014 -1.531 -0.285 -1.68 +0.49"]}, "references": {"Ge_Al(+1)": "One Ge lies on a 6-fold site of Al, with 6 O at 1.85 to 1.96 Å."}, "primitive_cell_Å": ["-4.7596 0.0000 0.0000", "2.3798 -4.1219 0.0000", "-2.3798 1.3740 4.3321"], "supercell_matrix": [[-2, -3, -1], [0, 2, -1], [3, 0, -1]], "nearest_image_Å": 12.7}, "run_times": ["r²SCAN relaxation in VASP, with core levels and a triplet's single point, 2 runs (189 to 190 atoms): 586 to 1,007 s each on 16 vCPUs (AMD EPYC).", "r²SCAN relaxation of the perfect cell in VASP, with core levels (190 atoms): 185 s on 16 vCPUs (Intel Xeon).", "r²SCAN single point in VASP, and its Bader charges in critic2, 3 runs (189 to 190 atoms): 315 to 443 s each on 16 vCPUs (AMD EPYC, Intel Xeon).", "r²SCAN single points without a core hole and with each, in VASP, from a semilocal warm-up, 4 runs (189 to 190 atoms): 386 to 733 s each on 16 vCPUs (AMD EPYC).", "HSE06 single point without a core hole, in VASP, from a semilocal warm-up, 3 runs (189 to 190 atoms): 898 to 1,268 s each on 16 vCPUs (AMD EPYC).", "HSE06 single point with a core hole, in VASP, from a semilocal warm-up, 6 runs (189 to 190 atoms): 964 to 1,263 s each on 16 vCPUs (AMD EPYC, Intel Xeon).", "PBEsol single points without a core hole and with each, in VASP, from a semilocal warm-up, 4 runs (189 to 190 atoms): 163 to 413 s each on 16 vCPUs (AMD EPYC, Intel Xeon).", "PBEsol single point without a core hole, in VASP, from a semilocal warm-up (190 atoms): 137 s on 16 vCPUs (AMD EPYC)."]}